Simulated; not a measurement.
{"stack_from_the_bottom_up": "Al-terminated CuAl2(110) | 3 atomic planes of Ta-terminated rock-salt TaN(111) | Al-terminated CuAl2(110)", "subject": "The electrical resistance and the adhesion of a thin crystalline layer between two conductors, as at the floor of a via in a chip's wiring.", "series": ["Conductors on both sides of 3 atomic planes of Ta-terminated rock-salt TaN(111) (what changes is the conductor, and with it the match of the lattices)", "Films of Ta-terminated rock-salt TaN(111) between two crystals of Al-terminated CuAl2(110) (what changes is the film's thickness)"], "method": {"structure": "Plane-wave PAW r²SCAN in our DFT code, at 0 K, with a smooth cutoff centred on 510 eV and no spin–orbit coupling. The slab has 135 atoms and 60 Å², with vacuum beyond it and a dipole correction. Its crystals share one plane lattice, at which each bulk was relaxed along the normal. Each lead's outer planes keep that bulk's spacing, and the upper ones move as one block. The rest was relaxed with 12 k-points in the plane and 0.2 eV of Gaussian smearing, without spin.", "search": "The learned potentials PET-MAD-XS and PET-MAD proposed forms, in 450 relaxations and short anneals. Those varied each crystal's translation and twin, and the number of each lead's atoms at its face (by whole formula units), which come from or go to its bulk. 2 of 2 independent searches ended within 0.01 J/m² of PET-MAD's lowest. r²SCAN relaxed 7 forms, one of them made from the same stack with a film of seven planes, by taking four out, and a further search followed. It held a compound lead's face at a fixed, higher count of atoms, in 4 separate runs on the same potentials, with 255 relaxations and anneals in all. Added atoms could reach further out by their own volume, but forms whose first layers mixed were set aside. One more start came from our earlier trials on this stack, with other seeds or settings. Searches like the first, with that room, went on from its lowest forms for 360 more. r²SCAN relaxed 16 new forms, and the lowest of all that kept both leads' crystals whole is given. The faces, their terminations and orientation, and the repeat were chosen, and not searched. The interfaces were kept sharp, so mixing and reaction weren't tried. A separate search, which let N move, follows the structure.", "resistance": "Landauer transmission at zero bias between two semi-infinite perfect crystals, from plane-wave PAW DFT in our DFT code, in r²SCAN, PBEsol and LAK (the meta-GGA of Lebeda, Aschebrock and Kümmel), all on one structure. The junction's potential comes from a slab of 225 atoms, with about 15 Å or more of each crystal, k-points that span 38 Å or more, a Gaussian smearing of 0.1 eV and no search for lower electronic states. Each crystal's potential comes from a bulk run of its own. The plane waves fade out smoothly around 510 eV in r²SCAN, 480 eV in PBEsol and 570 eV in LAK. The conductance per area, G, is averaged over the electrons' energies at 300 K, with the atoms at rest, and is summed over 100 inequivalent k-points in r²SCAN, on a fixed mesh of 14×14. With G₁ and G₂ the perfect crystals' ballistic conductances, the specific resistance is 1/G − (1/G₁ + 1/G₂)/2, a formula that takes the arriving electrons' directions to be randomised. 1 fΩ m² is 10⁻¹⁵ Ω m².", "adhesion": "The work of adhesion parts two materials. A bare lead is left with a perfect, pure face, for which any atoms come from or go to its bulk, and a film stays on its other side. The stack has the same layers from both ends, so only its upper side was parted. Each half keeps the stack's plane lattice, and was shaken and relaxed by r²SCAN, with no search for reconstructions. The energies are single points with 28 k-points and 0.15 eV of smearing, extrapolated to none, each with a search for lower electronic states, which tries other magnetic orders in r²SCAN only. PBEsol and RPBE use r²SCAN's structures, scaled evenly to their own mean volume of the two leads."}, "checks_and_errors": {"resistance": "This method missed its lab check. On sharp joins of 27 pairs of elemental metals, the main method differed from the resistances measured in cold, mostly sputtered multilayers by a factor of 1.8 on average, with 16 too high, and several off by over threefold. A magnet counted by a quarter of the sum of its two spins' resistances. Without the 4 pairs that mix most in those samples the mean factor was 1.6. Where two pairs' measurements differ by over 75%, it ordered them rightly 83% of the time. Through a layer of h-BN it was many orders of magnitude under the one measurement, whose transferred sheet may not have been in clean contact. We found no usable measurement for a conducting liner, a residue or a compound's join. As a second code, SIESTA with TBtrans repeated 88 of our smaller junctions in PBEsol, on the same structures and by the same formula. Of those, 53 had a liner or residue, and 81 were drawn at random. It gave no result on 2 more. It hadn't finished 2 more. Our DFT code's whole resistance differed from SIESTA's by a median 1.9%, and by at most 17%.", "adhesion": "Works of adhesion missed our lab check, on 12 similar pairs, nearly all with Cu. Clean cells at 0 K differed from the measurements, most of which were made hot, by 99% of their size on average (10 too high).", "our_tests_of_these_stacks": "In 12 stacks, longer leads with refined k-points moved the resistance by under 4%, but by 9% through graphene. In eight, denser k-points moved the work by under 1%. Relaxing 4 Å more of each lead moved the work by up to 3%, and the resistance by up to 4% in six joins and by 5, 9 and 21% through three crystalline films. In 11 such stacks drawn at random, a search of twice the effort from another seed found a form over 0.01 J/m² lower once, by 0.08 J/m². The match matters more: Mo(001) | TiN(001) | Mo(001) had about three times the resistance and twice the adhesion with Mo[100] along TiN[110], atom for atom, as with their cube axes aligned, at 8:9 cells. ", "limits": "The film has no vacancies or grain boundaries, and its atoms are at rest, so it lacks a real film's own resistivity, and its resistance needn't rise with its thickness. A real liner is often amorphous, off its formula or oxidised. A small repeat has no widely spaced misfit dislocations, and fixes the crystals' orientation and strain. The given work keeps TaN's Ta face ideal, both in the stack and bare, though the bare face is only a local minimum. "}, "layers_in_r²SCAN": {"lower CuAl2": {"crystal": "θ phase", "surface_cells": 3, "principal_strains_in_the_plane_percent": [-0.4, -1.0], "strain_along_the_normal_percent": 0.6}, "TaN": {"crystal": "rock salt", "surface_cells": 7, "principal_strains_in_the_plane_percent": [2.1, 0.7], "height_from_its_lowest_atom_to_its_highest_A": 3.04, "mean_and_largest_distance_of_an_atom_from_its_crystal's_site_A": [0.15, 0.28], "least_angle_between_its_closest_rows_of_metal_atoms_and_those_of_the_crystal_below_deg": 17}, "upper CuAl2": {"crystal": "θ phase", "surface_cells": 3, "principal_strains_in_the_plane_percent": [-0.4, -1.0], "strain_along_the_normal_percent": 0.6, "least_angle_between_its_closest_rows_of_metal_atoms_and_those_of_the_crystal_below_deg": 17}, "atoms_added_to_the_lower_and_the_upper_lead's_perfect_face": [9, 9]}, "resistance": {"by_method": {"r²SCAN": {"specific_resistance_fOhm_m2": 2.6, "conductance_per_fOhm_m2": 0.2688, "perfect_crystal's_ballistic_conductance_per_fOhm_m2": 0.894, "percent_of_channels_reflected": 69.9, "change_in_the_resistance_on_every_other_k_point_percent": -1.5}, "PBEsol": {"specific_resistance_fOhm_m2": 2.51, "conductance_per_fOhm_m2": 0.2778, "perfect_crystal's_ballistic_conductance_per_fOhm_m2": 0.916, "percent_of_channels_reflected": 69.7, "change_in_the_resistance_on_every_other_k_point_percent": -0.8}, "LAK": {"specific_resistance_fOhm_m2": 2.63, "conductance_per_fOhm_m2": 0.2655, "perfect_crystal's_ballistic_conductance_per_fOhm_m2": 0.88, "percent_of_channels_reflected": 69.8, "change_in_the_resistance_on_every_other_k_point_percent": -2.0}}, "range_across_methods_as_percent_of_their_mean": 4.8, "what_it_adds_to_a_via_of_10_by_10_nm_in_r²SCAN_ohm": 26.0}, "adhesion": {"TaN | upper CuAl2": {"work_of_adhesion_J_m2": {"r²SCAN": 3.6, "PBEsol": 3.67, "RPBE": 3.01}, "work_functions_of_the_parted_faces_in_r²SCAN_eV": {"lower half": 4.93, "upper half": 4.37}}}, "other_low_forms": [{"r²SCAN_energy_over_the_given_form_J_m2": 0.021, "r²SCAN_specific_resistance_fOhm_m2": 2.71, "doubts": ["Some of these results are doubtful; see the notes after them."], "notes_on_the_results": {"doubts": ["In r²SCAN: a crystal's potential in the slab strays from its bulk's by over 0.15 eV somewhere, so the slab may be too short."]}}], "with_copper_for_comparison": {"Cu(111) | 3 atomic planes of Ta-terminated rock-salt TaN(111) | Cu(111)": {"specific_resistance_fOhm_m2": {"r²SCAN": 0.995, "PBEsol": 1.0, "LAK": 0.983}, "work_of_adhesion_J_m2": {"r²SCAN": 4.01, "PBEsol": 4.2, "RPBE": 3.21}, "notes": ["These values are for the TaN's ideal Ta face. The lowest form that we found with N moved out from beneath such a face (1 N at the lower face, where each plane has 9 sites) is 0.08 J/m² higher in r²SCAN (2% of that interface's work)."]}}, "bonds_and_charges_in_r²SCAN": {"lower CuAl2 | TaN": {"spacing_of_the_two_first_layers_A": 2.14, "their_ranges_of_heights_A": [0.38, 0.53], "pairs_of_the_two_materials": {"Al-N": {"shortest_A": 3.49}, "Al-Ta": {"shortest_A": 2.66, "within_3.19_A": {"per_nm2": 29.9, "mean_A": 2.85}}, "Cu-N": {"shortest_A": 3.33}, "Cu-Ta": {"shortest_A": 2.56, "within_3.32_A": {"per_nm2": 13.3, "mean_A": 2.88}}}, "atoms_at_the_interface": {"lower CuAl2": {"Al": {"atoms": 6}, "Cu": {"atoms": 2}}, "TaN": {"Ta": {"atoms": 7}}}}, "TaN | upper CuAl2": {"spacing_of_the_two_first_layers_A": 2.14, "their_ranges_of_heights_A": [0.53, 0.38], "pairs_of_the_two_materials": {"N-Al": {"shortest_A": 3.49}, "N-Cu": {"shortest_A": 3.33}, "Ta-Al": {"shortest_A": 2.66, "within_3.19_A": {"per_nm2": 29.9, "mean_A": 2.85}}, "Ta-Cu": {"shortest_A": 2.56, "within_3.32_A": {"per_nm2": 13.3, "mean_A": 2.89}}}, "atoms_at_the_interface": {"TaN": {"Ta": {"atoms": 7}}, "upper CuAl2": {"Al": {"atoms": 6}, "Cu": {"atoms": 2}}}}, "the leads' deeper relaxed planes": {"lower CuAl2": {"Al": {"atoms": 12}, "Cu": {"atoms": 6}}, "upper CuAl2": {"Al": {"atoms": 12}, "Cu": {"atoms": 6}}}}, "notes": ["These values are for the TaN's ideal Ta face. The lowest form that we found with N moved out from beneath such a face (1 N at the upper face, where each plane has 7 sites) is within 0.01 J/m² of the ideal one in r²SCAN.", "The given form has 9 atoms added to each lead's perfect face. That takes diffusion, so a real interface needn't reach it. ", "The lower CuAl2 is Al-terminated as cut and when bare, but here its first layer is 6 Al + 2 Cu.", "The upper CuAl2 is Al-terminated as cut and when bare, but here its first layer is 6 Al + 2 Cu.", "In r²SCAN and PBEsol: a crystal's potential in the slab strays from its bulk's by over 0.15 eV somewhere, so the slab may be too short.", "The first layer of a lead with added atoms, whose spacing is given, ends at the widest gap in height that begins within 1 Å of its outermost atom."], "structure": {"about": "The relaxed slab. Its first 21 atoms and its next 21 are perfect crystal, which the lower and the upper lead continue.", "cell_A": [[8.3129, 0.0, 0.0], [-4.0688, 7.2488, 0.0], [0.0, 0.0, 41.0]], "atoms_A": [["Al", 6.857, 1.423, 10.769], ["Al", -1.398, 6.255, 10.769], ["Al", 2.729, 3.839, 10.769], ["Al", 4.113, 1.47, 9.419], ["Al", 4.172, 6.303, 9.419], ["Al", -0.014, 3.887, 9.419], ["Al", 5.472, 3.792, 9.419], ["Al", 1.287, 1.375, 9.419], ["Al", 1.345, 6.208, 9.419], ["Al", 2.729, 3.839, 8.069], ["Al", 6.857, 1.423, 8.069], ["Al", -1.398, 6.255, 8.069], ["Cu", 2.7, 1.423, 7.284], ["Cu", 2.759, 6.255, 7.284], ["Cu", -1.427, 3.839, 7.284], ["Cu", 4.764, 0.215, 7.284], ["Cu", 4.822, 5.047, 7.284], ["Cu", 0.636, 2.631, 7.284], ["Al", 4.793, 2.631, 6.5], ["Al", 0.607, 0.215, 6.5], ["Al", 0.666, 5.047, 6.5], ["Al", 2.503, 0.847, 32.482], ["Al", 2.562, 5.679, 32.482], ["Al", -1.624, 3.263, 32.482], ["Al", 5.246, 0.799, 33.832], ["Al", -3.008, 5.632, 33.832], ["Al", 1.119, 3.216, 33.832], ["Al", -0.182, 5.727, 33.832], ["Al", 3.946, 3.311, 33.832], ["Al", -0.24, 0.894, 33.832], ["Al", 2.562, 5.679, 35.182], ["Al", -1.624, 3.263, 35.182], ["Al", 2.503, 0.847, 35.182], ["Cu", 2.532, 3.263, 35.966], ["Cu", 6.66, 0.847, 35.966], ["Cu", -1.595, 5.679, 35.966], ["Cu", 0.469, 4.471, 35.966], ["Cu", 4.596, 2.055, 35.966], ["Cu", -3.658, 6.887, 35.966], ["Al", 0.498, 6.887, 36.751], ["Al", 4.625, 4.471, 36.751], ["Al", 0.44, 2.055, 36.751], ["Ta", -1.817, 6.309, 20.632], ["Ta", 7.607, 0.106, 20.231], ["Ta", 4.662, 1.098, 20.439], ["Ta", 1.694, 2.147, 20.458], ["Ta", -1.216, 3.328, 20.633], ["Ta", 4.157, 4.154, 20.332], ["Ta", 1.213, 5.291, 20.106], ["N", 2.915, 0.767, 21.724], ["N", -0.06, 1.795, 21.593], ["N", 5.293, 2.889, 21.658], ["N", 2.319, 3.916, 21.527], ["N", -0.471, 5.08, 21.678], ["N", 4.738, 5.966, 21.625], ["N", 1.636, 6.853, 21.572], ["Ta", -0.048, 6.642, 23.145], ["Ta", 1.076, 0.53, 22.919], ["Ta", 6.449, 1.356, 22.618], ["Ta", 3.539, 2.537, 22.792], ["Ta", 0.571, 3.586, 22.812], ["Ta", -2.374, 4.578, 23.02], ["Ta", 2.982, 5.623, 22.619], ["Al", 2.516, 0.853, 27.168], ["Al", 2.555, 5.685, 27.08], ["Al", -1.68, 3.261, 26.997], ["Cu", -1.591, 5.676, 27.461], ["Cu", 2.525, 3.266, 27.228], ["Cu", 6.661, 0.86, 27.191], ["Cu", -3.67, 6.877, 27.387], ["Cu", 0.469, 4.496, 27.481], ["Cu", 4.596, 2.04, 27.444], ["Al", 0.391, 2.065, 28.283], ["Al", 0.53, 6.903, 28.525], ["Al", 4.623, 4.462, 28.261], ["Al", 3.212, 2.046, 29.583], ["Al", 3.264, 6.86, 29.569], ["Al", -0.95, 4.418, 29.61], ["Al", -2.255, 6.92, 29.603], ["Al", 1.876, 4.495, 29.583], ["Al", 6.011, 2.067, 29.565], ["Al", 0.498, 6.888, 31.096], ["Al", 4.622, 4.47, 30.909], ["Al", 0.436, 2.053, 30.93], ["Cu", 0.468, 4.454, 31.71], ["Cu", 4.602, 2.073, 31.717], ["Cu", -3.658, 6.886, 31.696], ["Cu", -1.607, 5.665, 31.723], ["Cu", 2.536, 3.261, 31.688], ["Cu", 6.667, 0.857, 31.702], ["Al", 4.967, 1.586, 24.963], ["Cu", 0.348, 6.762, 26.083], ["Al", 4.071, 4.177, 25.082], ["Al", -0.528, 4.656, 25.138], ["Cu", -0.902, 2.341, 24.772], ["Al", -2.342, 6.501, 25.156], ["Al", 1.762, 2.336, 24.99], ["Al", 3.248, 7.142, 24.908], ["Cu", 1.79, 5.024, 24.845], ["Al", 2.717, 3.832, 16.083], ["Al", -1.391, 6.249, 16.171], ["Al", 6.913, 1.424, 16.254], ["Cu", 2.755, 6.257, 15.79], ["Cu", 2.708, 1.419, 16.022], ["Cu", -1.428, 3.825, 16.059], ["Cu", 4.834, 5.057, 15.864], ["Cu", 4.764, 0.189, 15.77], ["Cu", 0.637, 2.645, 15.807], ["Al", 4.842, 2.62, 14.968], ["Al", 0.634, 5.031, 14.726], ["Al", 0.61, 0.223, 14.99], ["Al", 2.021, 2.639, 13.667], ["Al", -2.1, 5.074, 13.682], ["Al", 6.183, 0.268, 13.641], ["Al", 3.418, 5.014, 13.648], ["Al", 3.357, 0.191, 13.668], ["Al", -0.779, 2.619, 13.686], ["Al", 0.665, 5.046, 12.155], ["Al", 0.611, 0.215, 12.342], ["Al", 4.797, 2.633, 12.321], ["Cu", 4.765, 0.232, 11.54], ["Cu", 0.631, 2.613, 11.533], ["Cu", 4.822, 5.049, 11.555], ["Cu", 2.771, 6.269, 11.527], ["Cu", 2.696, 1.425, 11.562], ["Cu", -1.434, 3.829, 11.548], ["Al", 0.266, 3.098, 18.288], ["Cu", 0.816, 5.171, 17.168], ["Al", 1.162, 0.507, 18.169], ["Al", 5.761, 0.028, 18.113], ["Cu", 6.135, 2.343, 18.479], ["Al", 3.506, 5.432, 18.095], ["Al", 3.471, 2.348, 18.261], ["Al", -2.084, 4.791, 18.343], ["Cu", -0.625, 6.909, 18.406]]}, "forms_with_N_moved_into_an_interface": {"method": "A separate search moved N from the plane just beneath either Ta face into the interface, and left vacancies. An N counts as moved if it ends beyond the outer Ta plane's mean height. In 315 relaxations, the learned potentials PET-MAD-XS and PET-MAD varied how many moved, their places and the crystals' translation. r²SCAN relaxed their lowest form for 2 counts of moved N. The share between the two faces is the potentials' choice, and an energy covers both. N wasn't taken from deeper planes or dissolved in a neighbour, so a lower form may well exist, and no barrier was calculated. The single points, transmissions and partings are made as for the given form, and the last two only where this one is lower.", "r²SCAN_energy_over_the_lowest_ideal_form_on_the_relaxations'_k_points_J_m2": {"0 N at the lower face and 1 at the upper": 0.0, "2 N at the lower face and 0 at the upper": 0.17}, "the_lowest": {"form": "At TaN | upper CuAl2, 1 N, for a plane's 7, lies 1.1 Å beyond the mean height of the TaN's outer Ta plane, and 1.9 Å from the nearest atom (Al) of the other material.", "single_point_energy_over_the_given_form_J_m2": {"r²SCAN": 0.0, "PBEsol": 0.06, "RPBE": 0.02}}}, "run_times": ["r²SCAN relaxation of a bulk crystal, in our DFT code, 2 runs (6 atoms): 15 to 16 s each on 16 vCPUs (AMD EPYC).", "r²SCAN relaxation of a bulk crystal, in our DFT code (2 atoms): 6 s on 8 vCPUs (AMD EPYC).", "r²SCAN relaxation of the bulk crystals on their common plane lattice, in our DFT code (2 atoms): 141 s on 16 vCPUs (AMD EPYC).", "search for the stack's forms with the learned potentials PET-MAD-XS and PET-MAD, 4 runs (117 to 135 atoms): 577 to 682 s each on 16 vCPUs (AMD EPYC, Intel Xeon).", "r²SCAN relaxation of the stack, in our DFT code, 7 runs (117 to 123 atoms): 354 to 1,330 s each on 16 vCPUs (AMD EPYC, Intel Xeon).", "r²SCAN single point of a strained bulk crystal, in our DFT code, 2 runs (6 atoms): 82 to 101 s each on 16 vCPUs (AMD EPYC).", "search at one count of a lead's atoms with the learned potentials PET-MAD-XS and PET-MAD, 4 runs (126 to 141 atoms): 315 to 624 s each on 16 vCPUs (AMD EPYC, Intel Xeon).", "r²SCAN relaxation of the stack, in our DFT code, 18 runs (126 to 141 atoms): 18 to 51 s each on one H100.", "r²SCAN single point, in our DFT code, 4 runs (123 to 135 atoms): 56 to 68 s each on one H100.", "r²SCAN relaxation of one of the parted halves, in our DFT code, 2 runs (48 to 78 atoms): 9 to 19 s each on one H100.", "r²SCAN single point, in our DFT code, 2 runs (48 to 78 atoms): 305 to 1,334 s each on 16 vCPUs (AMD EPYC, Intel Xeon).", "PBEsol relaxation of a bulk crystal, in our DFT code, 2 runs (6 atoms): 12 to 13 s each on 16 vCPUs (AMD EPYC).", "PBEsol single point, in our DFT code, 2 runs (48 to 78 atoms): 130 to 464 s each on 16 vCPUs (AMD EPYC, Intel Xeon).", "RPBE relaxation of a bulk crystal, in our DFT code, 2 runs (6 atoms): 21 s each on 16 vCPUs (AMD EPYC).", "RPBE single point, in our DFT code, 2 runs (48 to 78 atoms): 145 to 731 s each on 16 vCPUs (AMD EPYC).", "PBEsol single point, in our DFT code, 3 runs (123 to 135 atoms): 32 to 82 s each on one H100.", "RPBE single point, in our DFT code, 3 runs (123 to 135 atoms): 34 to 35 s each on one H100.", "PBEsol single point of a strained bulk crystal, in our DFT code, 2 runs (6 atoms): 43 to 56 s each on 16 vCPUs (AMD EPYC).", "RPBE single point of a strained bulk crystal, in our DFT code, 2 runs (6 atoms): 52 to 58 s each on 16 vCPUs (AMD EPYC).", "r²SCAN transmission in our DFT code, 3 runs (213 to 225 atoms): 81 to 98 s each on one H100.", "PBEsol transmission in our DFT code, 2 runs (213 to 225 atoms): 72 to 75 s each on one H100.", "LAK transmission in our DFT code, 2 runs (213 to 225 atoms): 91 to 111 s each on one H100.", "search for forms with N moved into an interface with the learned potentials PET-MAD-XS and PET-MAD (135 atoms): 483 s on 16 vCPUs (Intel Xeon)."]}